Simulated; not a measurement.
{"formula": "CeZn3", "space_group": "Pnma", "property": "surface energy and work function", "of": {"face": "(1 0 1)", "termination": "Zn, with Ce at 0.13 Å beneath it as cut"}, "method": {"name": "r²SCAN on a slab", "program": "dft"}, "notes": ["The cut breaks 28.7 Ce–Zn (3.07 to 3.49 Å), 14.3 Zn–Zn (2.49 to 2.79 Å) and 3.6 Ce–Ce (3.85 Å) bonds per nm², for the two new faces together.", "The slab is bare and stoichiometric. A learned potential (PET-OMat) chose its cut and starting positions, from which r²SCAN relaxed it.", "The remaining notes are on the crystal's structure and ground state.", "r²SCAN leaves the 4f electron of trivalent Ce at the Fermi level, which can make an insulator a metal. A partly filled 4f shell has several states in r²SCAN, and a calculation can end in one that is up to 0.1 eV per atom above the lowest.", "r²SCAN can give a metal moments that are too large, or that the real one lacks, and can choose the wrong order."], "caution": "Some of these results are doubtful; see the notes after them.", "values": {"surface_energy_J_per_m2": null, "work_function_eV": null}, "structure": {"cell": {"a": 6.559, "b": 4.57, "c": 10.289}, "sites": [["Ce", "4c", 0.2417, 0.25, 0.1516], ["Zn", "4c", 0.0704, 0.25, 0.8627], ["Zn", "4c", 0.2592, 0.25, 0.4531], ["Zn", "4c", 0.4498, 0.25, 0.8773]], "relaxed_in": "r²SCAN", "starting_structure": "a calculated one from the Materials Project", "slab": {"atoms": 64, "thickness_A": 11.1, "surface_cell": {"a": 9.14, "b": 12.2, "gamma": 90.0}}}, "ground_state": {"method": "r²SCAN", "program": "dft", "energy_above_hull_meV_per_atom": 6, "magnetic_order": "antiferromagnetic"}, "notes_on_the_results": {"notes": ["Those differ slightly, which adds to the error of any difference between the runs, and can by itself fail a check.", "More than 3.5 Å below the face, neighbouring atoms move 0.5 Å against each other as the slab relaxes, so it may no longer be a piece of this crystal. So its figures are unreliable, and none is given as a value."], "on_the_method": {"known_error": "None applies, since it gives no value."}}, "run_times": {"this_property": ["The learned potential PET-OMat, first guess at the structure, which DFT may not use (32 atoms): 10 s on 4 vCPUs (Intel Xeon).", "The learned potential PET-OMat, screening and relaxations of candidate slabs, 3 runs (at most 96 atoms): from 56 s (1 face) to 3.0 min (9 faces) on 16 vCPUs, summing to 5.0 min.", "r²SCAN relaxation in a fixed cell, with its SCF unconverged (32 atoms, 24 k-points, spin-polarised, cell with vacuum): 20 min on 16 vCPUs (Intel Xeon).", "r²SCAN relaxation in a fixed cell (32 atoms, 24 k-points, spin-polarised, cell with vacuum, 6 steps): 1.7 h on 32 vCPUs (Intel Xeon).", "r²SCAN single point, with its SCF unconverged (32 atoms, 54 k-points, spin-polarised, cell with vacuum): 74 min on 16 vCPUs (Intel Xeon).", "r²SCAN single point (32 atoms, 54 k-points, spin-polarised, cell with vacuum): 1.8 h on 32 vCPUs (Intel Xeon).", "r²SCAN single point, 6 runs (spin-polarised): from 3.1 min (32 atoms, 360 k-points) to 39 min (64 atoms, 36 k-points, cell with vacuum) on 16 vCPUs (Intel Xeon), summing to 88 min.", "r²SCAN relaxation in a fixed cell, 3 runs (64 atoms, spin-polarised, cell with vacuum): from 8.8 min (12 k-points, 6 steps) to 16 min (16 k-points, 7 steps) on 16 vCPUs (Intel Xeon), summing to 36 min.", "Together these used 174 vCPU-hours.", "These runs were for 4 cuts of its faces together."]}}